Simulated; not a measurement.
{"formula": "BiSc2O2", "space_group": "I4/mmm", "property": "orbital make-up of the electronic states", "method": {"name": "r²SCAN, with Löwdin's projections of the states", "program": "our DFT code", "known_error": "In our tests on 61 crystals, our DFT code and VASP agreed within 0.05 eV on a centre and 1 point on a share nine times in ten, but another choice of orbitals often changes a share by 10 to 60% of itself, and typically moves a centre by 0.1 eV, or by 0.3 for an early metal's d and 0.7 for a metal's p."}, "notes": ["Our DFT code projects the states on free atoms' orbitals, made orthogonal by Löwdin's method, and our own script averages over energy, so counts and shares are approximate.", "A shell's centre is the mean energy of the middle 80% of its filled states, over all its element's atoms, and its marks are the means around their 10% and 90% points. Its count includes its share of the bonds, so a formally empty shell has one too.", "What a shell has below the lowest energy that is counted, as in the 2s bands of N, O and F, is left out, so its count can be short.", "Energies are from the Fermi level, and states are counted down to −12 eV, or −17 for Bi 6s. A shell may have gaps between its marks, so its centre is a mean and needn't be a level. Weight in a distant band can pull a mark far out, and the centre too.", "Densities of states are of both spins, and are converged to about 5%, except beside narrow peaks and in dips. Those at the Fermi level are averaged over about 0.1 eV, so beside a steep edge they take in its tail.", "The rest of the states lies in shells that aren't named, such as most elements' outer s, or in no orbital, as between the atoms. Most metals' empty p shells aren't projected on, so their neighbours' counts and shares take in part of that weight.", "The d shell of Sc is wide enough to take in part of the neighbours' states, so its weight in the filled states and at the Fermi level can be too high.", "These states are calculated without spin–orbit coupling, which would split Bi 6p."], "structure": {"cell": {"a": 3.658, "c": 12.793}, "sites": [["Bi", "2a", 0, 0, 0], ["Sc", "4e", 0, 0, 0.3267], ["O", "4d", 0, 0.5, 0.25]], "relaxed_in": "r²SCAN", "starting_structure": "a calculated one, made by putting other elements into a structure from the Materials Project or the Crystallography Open Database and relaxing it with the learned potential PET-OMat"}, "values": {"filled_shells": {"Bi 6s": {"electrons_per_atom": 1.8, "centre_eV": -11.02, "lower_mark_eV": -11.9, "upper_mark_eV": -8.0}, "Bi 6p": {"electrons_per_atom": 3.8, "centre_eV": -2.47, "lower_mark_eV": -4.8, "upper_mark_eV": -1.0}, "Sc 3d": {"electrons_per_atom": 1.3, "centre_eV": -5.04, "lower_mark_eV": -7.3, "upper_mark_eV": -1.5}, "O 2p": {"electrons_per_atom": 4.9, "centre_eV": -5.73, "lower_mark_eV": -7.0, "upper_mark_eV": -4.1}}, "states_at_the_fermi_level_per_eV_per_atom": 0.11, "mean_states_per_eV_per_atom_in_ranges_from_the_fermi_level": {"−1.5 to 0 eV": 0.15, "−0.3 to 0 eV": 0.11, "0 to 0.3 eV": 0.11, "0 to 1.5 eV": 0.34}, "shares_at_the_fermi_level_percent": {"Bi 6p": 62, "Sc 3d": 26, "O 2p": 3, "Bi 6s": 3, "the rest": 5}, "states_at_the_fermi_level_per_eV_per_atom_of_its_element": {"Bi 6s": 0.017, "Bi 6p": 0.34, "Sc 3d": 0.071, "O 2p": 0.009}}, "ground_state": {"method": "r²SCAN", "program": "our DFT code", "energy_above_hull_meV_per_atom": 22, "magnetic_order": "none"}, "notes_on_the_results": {"notes": ["Within 1.5 eV of the Fermi level the density of states, per eV and atom and averaged over about 0.1 eV, is highest (0.96) at the upper end of that range. Within 1.5 eV of the Fermi level it is lowest (0.10) at −0.80 eV."]}, "run_times": {"this_property": ["Our DFT code, r²SCAN single point with density of states (5 atoms, 10×10×10 k-mesh, 19×19×19 k-mesh for the density of states): 6 s on 16 vCPUs (AMD EPYC)."]}}